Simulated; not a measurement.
{"formula": "VBe2", "space_group": "P6_3/mmc", "property": "magnetocrystalline anisotropy and orbital moments", "method": {"name": "r²SCAN with spin–orbit coupling, in the projected form, by second variation, summed by tetrahedra", "program": "dft", "known_error": "On 20 ferromagnetic metals in our tests, given their measured structures and orders, it had the measured easy direction for 16 and the anisotropy constant within a factor of two for 10, but another order can reverse its sign. r²SCAN has no unique form for spins that can tilt. On 60 random magnets with small cells, in the DFT code but with smearing, older PAW data and coarser k-meshes, the spin–orbit part in its multicollinear form, which we trust less, differed from the projected form's by a median of 21%, and had the other sign for 6. In the projected form, second variation came within 10% of self-consistent runs for 56 of the 58 of those that had both."}, "notes": ["In the calculated order, spins are opposed in all of the V–V pairs at 2.62 Å and in none at 2.68 Å. The real crystal's pattern can be another.", "The anisotropy is for 0 K, and includes the dipolar energy. We haven't tested the orbital moments against measurements."], "caution": "The crystal's structure or ground state is in some doubt; see the notes after the results.", "structure": {"cell": {"a": 4.347, "c": 7.099}, "sites": [["V", "4f", "1/3", "2/3", 0.0654], ["Be", "2a", 0, 0, 0], ["Be", "6h", 0.8297, 0.6594, 0.25]], "relaxed_in": "r²SCAN", "starting_structure": "a calculated one from the Materials Project"}, "values": {"anisotropy_constant_MJ_per_m3": -0.079, "anisotropy_energy_meV_per_magnetic_atom": -0.014, "easy_plane_at_right_angles_to": "c", "direction_is_clear_of_the_k_point_error": true, "orbital_moments_μB": {"spins along c": {"V": -0.011}, "spins along a": {"V": -0.01}}}, "ground_state": {"method": "r²SCAN", "program": "dft", "energy_above_hull_meV_per_atom": 0, "magnetic_order": "antiferromagnetic", "kind_of_order_is_decided_in_this_method": false}, "notes_on_the_results": {"notes": ["Spin–orbit coupling is added to the collinear state by second variation. In r²SCAN the spin moments within atomic spheres are V ±0.73 μB.", "The spins lie in the plane at right angles to c. Along c they cost 0.0142 meV per magnetic atom more, so K = −0.079 MJ/m³, to within about 0.001 from the k-points and how they are summed.", "In meV per magnetic atom, the energy along a less that along c is made of −0.0034 from spin–orbit coupling in second variation with smearing, +0.0004 from removing the smearing and −0.0112 from the dipolar fields between the atoms (without a sample's shape). Half the change in each element's spin–orbit energy is V −0.0034, Be +0.0000. That splits what two elements cause together equally between them, and would add up to the first part if second order were exact.", "Orbital moments are means over a site's atoms, projected on orthogonalised (Löwdin) atomic orbitals, in second variation, and positive where parallel to the atom's spin.", "The dipolar part is summed over the spin density of the run without spin–orbit coupling. It leaves out each atom's field on itself, taking an atom to be all the points that lie nearest to it. With touching spheres as the atoms, it would be −0.0116 meV per magnetic atom, in place of −0.0112.", "In its projected form, r²SCAN sees the spin density only along the direction that is being tested, so a tilt of the spins away from that direction has no exchange field.", "The finest k-mesh has 3,888 points. The directions' energies are summed on it by tetrahedra, which have no smearing but converge more slowly with the k-mesh. The density, the spin and orbital moments and the elements' shares have a Gaussian smearing of 0.1 eV. The PAW data and the cutoff, of 429 eV, are the defaults of the DFT code.", "The remaining notes are on the crystal's structure and ground state.", "The magnetic order is undecided, since the lowest states are too close to rank with confidence. DFT often gives a metal weak moments that the real one lacks, so this one's may not be real."]}, "run_times": {"this_property": ["r²SCAN single point (12 atoms, 486 k-points, spin-polarised): 24 s on 4 vCPUs (Intel Xeon).", "NumPy and SciPy, dipolar sum over the spin density: 8 s on 4 vCPUs (Intel Xeon).", "r²SCAN single point with force-theorem magnetic anisotropy, continued from the converged state (12 atoms, 486 k-points, 3,888-point k-mesh for the non-self-consistent bands, spin-polarised): 3.4 min on 4 vCPUs (Intel Xeon).", "Together these used 16 vCPU-minutes."]}}